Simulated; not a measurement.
{"formula": "NbO2", "space_group": "I4_1/a", "property": "large polarons", "method": {"name": "r²SCAN, by Fröhlich's model and Feynman's solution of it, from the band masses, the Born charges and the vibrations at Γ", "program": "dft", "known_error": "In our tests on six simple semiconductors and halides, the electrons' coupling lay within 20% of the value that follows from measurements in five (listed by Devreese, arXiv:cond-mat/0004497) and was half of it in CuCl (whose measured phonon we took from memory), and holes, edges of d or f bands and compounds of Pb, Bi or Po weren't tested."}, "notes": ["Masses are in electron masses, at the polar phonons' energy from each band edge, and α is the Fröhlich coupling. The model leaves out short-range forces, which can trap a carrier whatever its α.", "Here k is in the reciprocal vectors of the cell that is given."], "caution": "Some of these results are doubtful; see the notes after them.", "values": {"electron_frohlich_coupling": null, "electron_polaron_binding_meV": null, "electron_polaron_mass_m_e": null, "hole_frohlich_coupling": 3.08, "hole_polaron_binding_meV": null, "hole_polaron_mass_m_e": null, "mean_longitudinal_polar_phonon_meV": 60}, "structure": {"origin_choice": 2, "cell": {"a": 13.728, "c": 5.99}, "sites": [["Nb", "16f", 0.1139, 0.1244, 0.4736], ["Nb", "16f", 0.1251, 0.3845, 0.2206], ["O", "16f", 0.0127, 0.3742, 0.9897], ["O", "16f", 0.0259, 0.3757, 0.5032], ["O", "16f", 0.1251, 0.0129, 0.2572], ["O", "16f", 0.125, 0.0238, 0.7486]], "relaxed_in": "r²SCAN", "starting_structure": "a measured one from the Crystallography Open Database"}, "ground_state": {"method": "r²SCAN", "program": "dft", "energy_above_hull_meV_per_atom": 0, "magnetic_order": "none"}, "notes_on_the_results": {"notes": ["ε∞ is 9.74 and ε₀ is 30.9, and 1/ε∞ − 1/ε₀, as a mean over directions, is 0.0697. The longitudinal polar modes that screen most lie between 32 and 94 meV.", "Electrons, at Γ: the conductivity mass is 2.7, and α uses ⟨√m⟩² = 4.7. Summed over the polar modes, α is 2.34, and with a mean phonon of 60 meV the length √(ħ/2mω) is 3.7 Å. The polaron is bound by 145 meV, and its mass is 4.4. By direction and band, the masses run from about 2.4 to 17 or more, so one mass stands for them only roughly. So heavy a carrier, with so short a length, may really be a small polaron, which this model doesn't describe. The conductivity mass and the polaron's mass are unsure, since they depend on how the band is interpolated and averaged between the calculated directions. The band is no ellipsoid, and by a rough estimate its warping could change the polaron's mass by over a fifth. None of these numbers for the electrons counts as a value, since their band is so far from a parabola that the conductivity mass may be far too light.", "Holes, at a point near k = (0, 0, 0.52): the conductivity mass is 7.0, and α uses ⟨√m⟩² = 7.9. Summed over the polar modes, α is 3.08, and with a mean phonon of 60 meV the length √(ħ/2mω) is 2.8 Å. The polaron is bound by 194 meV, and its mass is 17. With the band's anisotropy, the coupling adds to the polaron's mass, to first order, as α = 4.29 would in a round band. By direction and band, the masses run from about 1.8 to 28 or more, so one mass stands for them only roughly. The polaron's binding and mass count as no value, and α is rough, since the length is too short for a model that treats the crystal as a continuum.", "Each band within 0.12 eV of an edge is calculated out to 0.4 Å⁻¹ from it, and interpolated smoothly between the calculated directions. The conductivity mass is from the carriers' mean squared speed in those bands, by Boltzmann's weights. Their kT is set to two fifths of the phonons' energy, so that a parabolic band's current would be carried at that energy.", "For the coupling and the range of masses, a band is taken as a parabola in each direction, which understates α and the polaron's mass where it flattens further out. Where it doesn't reach the phonons' energy, the parabola is fitted where it comes nearest to that, and is rough. In the coupling, a split-off band counts by its Boltzmann factor at 300 K, or is left out if it's over 0.04 eV away and flat in some direction. A polaron's mass is the conductivity mass times the factor that Feynman's whole solution gives for the ellipsoid that best fits its band.", "With so narrow a calculated gap, ε∞ and a light band's mass can be far off, and the polarons' values with them.", "The remaining notes are on the crystal's structure and ground state.", "At its size, the gap in r²SCAN is typically 20 to 40% too narrow, by our tests, and can be under half the real one."]}, "run_times": {"this_property": ["r²SCAN DFPT Γ-point phonons, permittivity and Born charges with their ground state (48 atoms, 81 k-points, 160-point k-mesh for the field's response in a reduced basis): 36 min on 32 vCPUs (AMD EPYC).", "r²SCAN single point with band energies, 3 runs (48 atoms, 48 k-points): from 10 s (bands at 1 k-point) to 70 s (bands at 49 k-points) on 16 vCPUs, summing to 2.2 min.", "Together these used 20 vCPU-hours."]}}